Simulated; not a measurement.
{"formula": "Li2MgPb", "space_group": "Fm-3m", "property": "Bader charges", "method": {"name": "r²SCAN, with Bader's analysis of the density", "program": "our DFT code", "known_error": "In our tests on over 100 crystals, our DFT code's and VASP's mean charges of an element differed by 0.01 e in the median, and by about 0.3 e at most, in perchlorates, where our DFT code's match a calculation with all the electrons."}, "notes": ["A Bader charge is not an oxidation state: in a salt it's usually smaller, and in an alloy it also counts how the atoms share the space.", "Our own script averages the atoms' charges, and gives any maximum of the density on a bond between two like atoms of a non-metal or metalloid to those atoms.", "Electrons between the atoms, as in an electride, count as an atom's unless the density has a maximum there.", "The values leave out spin–orbit coupling.", "The remaining notes are on the crystal's structure and ground state.", "A real form can lie above another if it is made at high pressure or temperature. DFT can also misrank two forms, as r²SCAN puts rutile above anatase, and hcp Co above bcc."], "values": {"mean_charges_e": {"Li": 0.85, "Mg": 1.05, "Pb": -2.74}, "mean_basin_volumes_Å3": {"Li": 3.8, "Mg": 13.1, "Pb": 56.7}}, "structure": {"cell": {"a": 6.766}, "sites": [["Li", "8c", 0.25, 0.25, 0.25], ["Mg", "4a", 0, 0, 0], ["Pb", "4b", 0.5, 0.5, 0.5]], "relaxed_in": "r²SCAN", "starting_structure": "a measured one from the Crystallography Open Database"}, "ground_state": {"method": "r²SCAN", "program": "our DFT code", "energy_above_hull_meV_per_atom": 34, "magnetic_order": "none"}, "notes_on_the_results": {"notes": ["The remaining notes are on the crystal's structure and ground state.", "The crystal lies 34 meV per atom above another structure of this formula, one built by analogy with a form of Li₂MgSi, in space group P-43m."]}, "run_times": {"this_property": ["Our DFT code, r²SCAN single point with Bader charges (4 atoms, 14×14×14 k-mesh): 7 s on 4 vCPUs (AMD EPYC)."]}}